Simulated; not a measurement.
{"formula": "C14H13N3O3", "space_group": "Cc", "property": "spin–orbit splittings at the band edges", "method": {"name": "r²SCAN with spin–orbit coupling", "program": "dft", "known_error": "In our tests on 11 semiconductors with no atom heavier than tellurium, r²SCAN's split-off energies were typically 5% under the measured ones (in Carrier and Wei, arXiv:cond-mat/0403409), while its gaps are usually too narrow, and its spin splittings have had only one test against measurement (Sakano et al., arXiv:1205.3005)."}, "notes": ["The bands, and so the gap, were made self-consistent with spin–orbit coupling, with no atom moved.", "Coordinates of k are in the reciprocal axes of the conventional cell."], "caution": "The crystal's structure or ground state is in some doubt; see the notes after the results.", "values": {"r²SCAN_gap_without_the_coupling_eV": 1.93, "r²SCAN_gap_with_the_coupling_eV": 1.93, "valence_top_at": "Γ", "conduction_bottom_at": "near k = (0.67, 0, −0.17)", "valence_spin_splitting_meV": 0, "valence_spin_splitting_coefficient_α_eV_Å": "under 0.05", "conduction_spin_splitting_meV": 0}, "structure": {"cell": {"a": 14.575, "b": 12.156, "c": 7.421, "beta": 115.05}, "sites": [["C", "4a", 0, 0.0246, 0], ["C", "4a", 0.0087, 0.1991, 0.8597], ["C", "4a", 0.0292, 0.2663, 0.3904], ["C", "4a", 0.0564, 0.3773, 0.4016], ["C", "4a", 0.0964, 0.0451, 0.1467], ["C", "4a", 0.1041, 0.2132, 0.013], ["C", "4a", 0.1539, 0.4088, 0.553], ["C", "4a", 0.3375, 0.0968, 0.0132], ["C", "4a", 0.3521, 0.408, 0.1842], ["C", "4a", 0.3743, 0.1975, 0.5999], ["C", "4a", 0.3984, 0.0839, 0.6171], ["C", "4a", 0.4397, 0.2701, 0.7403], ["C", "4a", 0.454, 0.396, 0.3538], ["C", "4a", 0.4895, 0.0477, 0.7638], ["H", "4a", 0.0099, 0.4615, 0.7776], ["H", "4a", 0.0806, 0.2086, 0.497], ["H", "4a", 0.1344, -0.0142, 0.2641], ["H", "4a", 0.1477, 0.2875, 0.0241], ["H", "4a", 0.1927, 0.3492, 0.6714], ["H", "4a", 0.2457, 0.1821, 0.3547], ["H", "4a", 0.2716, 0.1346, 0.8959], ["H", "4a", 0.3081, 0.4672, 0.8257], ["H", "4a", 0.3396, 0.1184, 0.1579], ["H", "4a", 0.4053, 0.1259, 0.0009], ["H", "4a", 0.4179, 0.3557, 0.7255], ["H", "4a", 0.4634, 0.4474, 1.0014], ["H", "4a", 0.4759, 0.2393, 0.2451], ["O", "4a", 0.2901, 0.2378, 0.4557], ["O", "4a", 0.3257, 0.0191, 0.4828], ["O", "4a", 0.3298, 0.3526, 0.0312], ["N", "4a", 0.1473, 0.1375, 0.1549], ["N", "4a", 0.1962, 0.4991, 0.0469], ["N", "4a", 0.2894, 0.4843, 0.2022]], "relaxed_in": "r²SCAN+rVV10", "starting_structure": "a measured one from the Crystallography Open Database"}, "ground_state": {"method": "r²SCAN+rVV10", "program": "dft", "energy_above_hull_meV_per_atom": 256, "magnetic_order": "none"}, "notes_on_the_results": {"notes": ["Without the coupling, neither edge is a threefold level that lies clear of the other bands, so no split-off energy is given.", "Spins at the valence edge: the band's two branches lie within 1 meV of each other. Near Γ they have no splitting that is linear in k, or one with a coefficient under 0.05 eV Å.", "Spins at the conduction edge: the band's two branches lie within 1 meV of each other. The edge is a valley away from the k-points at which time reversal makes them meet, so it has no linear coefficient.", "The remaining notes are on the crystal's structure and ground state.", "Its volume ends 7% smaller than in the measured structure from which it began. The calculation leaves out thermal and zero-point expansion.", "In our tests on crystals of molecules, so narrow a gap in r²SCAN+rVV10 was typically 25 to 40% narrower than HSE06's, which may itself be too narrow."]}, "run_times": {"this_property": ["r²SCAN single point, 2 runs (66 atoms): 13 s (18 k-points) and 32 s (75 k-points) on 16 vCPUs (Intel Xeon).", "r²SCAN single point with band energies, 3 runs (66 atoms, 18 k-points): from 28 s (bands at 31 k-points) to 53 s (bands at 51 k-points) on 16 vCPUs (Intel Xeon), summing to 1.9 min.", "r²SCAN+SOC single point with band energies (66 atoms, 18 k-points, with a search for the band edges over many further k-points): 93 s on 16 vCPUs (AMD EPYC).", "Together these used 67 vCPU-minutes."]}}